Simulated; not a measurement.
{"material": "amorphous Hf₀.₈Dy₀.₂O₁.₉ on 4H-SiC", "family": "amorphous insulators on GaN and silicon carbide", "design": {"channel": "4H-SiC", "host": "Hf", "guest": "Dy", "share": 0.2, "nitrogen": 0}, "what": "one periodic stack of partly crystallised Hf₀.₈Dy₀.₂O₁.₉ and 4H-SiC(0001), with two interfaces", "formula": "Dy6Hf24C120H24O69Si120", "method": "Quenched from the melt with the learned potential PET-MAD, and partly relaxed in r²SCAN (our DFT code) with the channel's inner planes held. The barriers use this stack's line-up, HSE06 edges for the channel, and dielectric-dependent PBE0 edges for the vibrating glass. The channel is two mirrored halves, whose backs are capped with hydrogen and face each other across a gap.", "check_against_measurements": {"summary": "Barriers for holes were compared with 18 photoemission values from three groups, mostly of simple oxides on GaN. A change of insulator within one group's values was 0.63 eV off, against 1.03 eV for predicting no change, but among the metal oxides alone it was hardly better than predicting no change. Barriers for electrons failed the same check (1.6 eV off, no better than no change), and oxynitrides, the interface's own dipole and the other properties are unchecked.", "properties": {"barrier for holes": {"bar": "missed, with an error in a change of 0.63 eV, where 0.5 was allowed and predicting no change gives 1.03", "least_change_taken_as_resolved": "0.65 eV"}}, "failed": {"barrier for electrons": "an error in a change of 1.63 eV, against a bar of 0.50 and 1.60 for predicting no change"}}, "known_limit": "Against 12 measured cases on GaN and SiC, ten of this method's conduction edges were within about 0.8 eV, as often high as low. MgO's was about 3 eV too low, and that of an oxide of Al and Ti 1.5 eV too high. So a change in the barrier for electrons between insulators was no better than predicting none. Where our DFT code holds a lanthanide's 4f shell in the core, it uses pslibrary's PAW files with an added f projector. That projector was set by agreement with VASP, so a repeat in VASP isn't wholly independent.", "caveats": ["The learned potential treated Dy as Y. DFT has Dy with its 4f shell in the core, so the edges leave out any 4f levels.", "By our own rule, a cell is partly crystallised if its cations' strongest Bragg peak is over half a perfect crystal's. Glassy ones have 0.15 to 0.4 of it, and some lie between.", "The hybrid's gaps of these glasses can miss those of real films by about 2 eV either way. Silica's is 9.9 eV against a measured 8.9 (Afanas'ev and Stesmans, 2000), and MgO's barriers on GaN are 2.3 eV for holes and 0.1 for electrons, against a measured 1.2 and 2.8 (Supardan and colleagues, 2019)."], "against_photoemission": "This very pair wasn't compared. In the check's HfO₂ on 4H-SiC, the insulator's conduction edge over the channel's valence edge is 0.23 eV above one group's measured value, and the barrier for holes is 0.57 eV above one group's measured value. This design may miss by another amount.", "quench_ps": 13.8, "partly_crystallised": true, "strongest_bragg_peak_of_the_cations": 0.508, "barriers_ev": {"electrons": 1.103, "holes": 1.964}, "r2scan_gap_at_one_k_point_ev": 1.063, "largest_force_left_ev_angstrom": 0.127, "structure_from_learned_potential": {"lattice_angstrom": [[9.228, 5.328, 0.0], [-9.228, 5.328, 0.0], [0.0, 0.0, 43.863]], "sites_fractional": [["Si", 0.998, 0.5039, 0.6257], ["Si", 0.1656, 0.8354, 0.6246], ["Si", 0.0024, 0.0037, 0.6272], ["Si", 0.1707, 0.3388, 0.6255], ["Si", 0.3363, 0.6684, 0.6249], ["Si", 0.3311, 0.1676, 0.6252], ["Si", 0.5001, 0.5011, 0.6241], ["Si", 0.6707, 0.8377, 0.6244], ["Si", 0.4979, 0.0009, 0.6249], ["Si", 0.6657, 0.3335, 0.625], ["Si", 0.8302, 0.6685, 0.6241], ["Si", 0.8383, 0.1704, 0.6261], ["C", 0.1676, 0.6683, 0.6115], ["C", 0.3318, 0.0008, 0.6104], ["C", 0.1668, 0.1694, 0.6109], ["C", 0.3348, 0.5034, 0.6101], ["C", 0.5012, 0.8361, 0.6107], ["C", 0.5, 0.3335, 0.6108], ["C", 0.666, 0.669, 0.6097], ["C", 0.8366, 0.0042, 0.6113], ["C", 0.668, 0.1671, 0.6115], ["C", 0.8313, 0.5008, 0.6106], ["C", 1.0, 0.8358, 0.611], ["C", 0.0015, 0.3382, 0.6113], ["Si", 0.1667, 0.6666, 0.5677], ["Si", 0.3327, 0.0, 0.5674], ["Si", 0.1664, 0.1669, 0.5679], ["Si", 0.3334, 0.5005, 0.5673], ["Si", 0.5002, 0.8337, 0.5675], ["Si", 0.4999, 0.3332, 0.5676], ["Si", 0.6665, 0.6671, 0.5671], ["Si", 0.8343, 0.0011, 0.5679], ["Si", 0.6671, 0.1666, 0.5678], ["Si", 0.8327, 0.4997, 0.5675], ["Si", 0.0002, 0.8343, 0.5677], ["Si", 0.0001, 0.3341, 0.5679], ["C", 0.1667, 0.5, 0.5531], ["C", 0.3333, 0.8333, 0.5531], ["C", 0.1667, 1.0, 0.5531], ["C", 0.3333, 0.3333, 0.5531], ["C", 0.5, 0.6667, 0.5531], ["C", 0.5, 0.1667, 0.5531], ["C", 0.6667, 0.5, 0.5531], ["C", 0.8333, 0.8333, 0.5531], ["C", 0.6667, 1.0, 0.5531], ["C", 0.8333, 0.3333, 0.5531], ["C", 0.0, 0.6667, 0.5531], ["C", 0.0, 0.1667, 0.5531], ["Si", 0.1667, 0.5, 0.51], ["Si", 0.3333, 0.8333, 0.51], ["Si", 0.1667, 1.0, 0.51], ["Si", 0.3333, 0.3333, 0.51], ["Si", 0.5, 0.6667, 0.51], ["Si", 0.5, 0.1667, 0.51], ["Si", 0.6667, 0.5, 0.51], ["Si", 0.8333, 0.8333, 0.51], ["Si", 0.6667, 1.0, 0.51], ["Si", 0.8333, 0.3333, 0.51], ["Si", 0.0, 0.6667, 0.51], ["Si", 0.0, 0.1667, 0.51], ["C", 0.1667, 0.6667, 0.4956], ["C", 0.3333, 0.0, 0.4956], ["C", 0.1667, 0.1667, 0.4956], ["C", 0.3333, 0.5, 0.4956], ["C", 0.5, 0.8333, 0.4956], ["C", 0.5, 0.3333, 0.4956], ["C", 0.6667, 0.6667, 0.4956], ["C", 0.8333, 0.0, 0.4956], ["C", 0.6667, 0.1667, 0.4956], ["C", 0.8333, 0.5, 0.4956], ["C", 0.0, 0.8333, 0.4956], ["C", 0.0, 0.3333, 0.4956], ["Si", 0.1667, 0.6667, 0.4525], ["Si", 0.3333, 0.0, 0.4525], ["Si", 0.1667, 0.1667, 0.4525], ["Si", 0.3333, 0.5, 0.4525], ["Si", 0.5, 0.8333, 0.4525], ["Si", 0.5, 0.3333, 0.4525], ["Si", 0.6667, 0.6667, 0.4525], ["Si", 0.8333, 0.0, 0.4525], ["Si", 0.6667, 0.1667, 0.4525], ["Si", 0.8333, 0.5, 0.4525], ["Si", 0.0, 0.8333, 0.4525], ["Si", 0.0, 0.3333, 0.4525], ["C", 1.0, 0.5, 0.4383], ["C", 0.1667, 0.8333, 0.4383], ["C", 0.0, 0.0, 0.4383], ["C", 0.1667, 0.3333, 0.4383], ["C", 0.3333, 0.6667, 0.4383], ["C", 0.3333, 0.1667, 0.4383], ["C", 0.5, 0.5, 0.4383], ["C", 0.6667, 0.8333, 0.4383], ["C", 0.5, 1.0, 0.4383], ["C", 0.6667, 0.3333, 0.4383], ["C", 0.8333, 0.6667, 0.4383], ["C", 0.8333, 0.1667, 0.4383], ["Si", 1.0, 0.5, 0.3952], ["Si", 0.1667, 0.8333, 0.3952], ["Si", 0.0, 0.0, 0.3952], ["Si", 0.1667, 0.3333, 0.3952], ["Si", 0.3333, 0.6667, 0.3952], ["Si", 0.3333, 0.1667, 0.3952], ["Si", 0.5, 0.5, 0.3952], ["Si", 0.6667, 0.8333, 0.3952], ["Si", 0.5, 1.0, 0.3952], ["Si", 0.6667, 0.3333, 0.3952], ["Si", 0.8333, 0.6667, 0.3952], ["Si", 0.8333, 0.1667, 0.3952], ["C", 0.1667, 0.6667, 0.3808], ["C", 0.3333, 0.0, 0.3808], ["C", 0.1667, 0.1667, 0.3808], ["C", 0.3333, 0.5, 0.3808], ["C", 0.5, 0.8333, 0.3808], ["C", 0.5, 0.3333, 0.3808], ["C", 0.6667, 0.6667, 0.3808], ["C", 0.8333, 0.0, 0.3808], ["C", 0.6667, 0.1667, 0.3808], ["C", 0.8333, 0.5, 0.3808], ["C", 0.0, 0.8333, 0.3808], ["C", 0.0, 0.3333, 0.3808], ["H", 0.1667, 0.6667, 0.3564], ["H", 0.3333, 0.0, 0.3564], ["H", 0.1667, 0.1667, 0.3564], ["H", 0.3333, 0.5, 0.3564], ["H", 0.5, 0.8333, 0.3564], ["H", 0.5, 0.3333, 0.3564], ["H", 0.6667, 0.6667, 0.3564], ["H", 0.8333, 0.0, 0.3564], ["H", 0.6667, 0.1667, 0.3564], ["H", 0.8333, 0.5, 0.3564], ["H", 0.0, 0.8333, 0.3564], ["H", 0.0, 0.3333, 0.3564], ["Si", 0.0001, 0.5037, 0.0013], ["Si", 0.1618, 0.8392, 0.9982], ["Si", 0.9947, 0.001, 0.0006], ["Si", 0.1677, 0.3401, 0.0002], ["Si", 0.3351, 0.6728, 0.9995], ["Si", 0.3328, 0.169, 0.0086], ["Si", 0.4967, 0.5031, 0.9992], ["Si", 0.6641, 0.8352, 0.9994], ["Si", 0.5008, 0.0024, 0.9996], ["Si", 0.6682, 0.3409, 0.9987], ["Si", 0.8343, 0.6733, 0.0007], ["Si", 0.8317, 0.1677, 0.0002], ["C", 0.1664, 0.6728, 0.0131], ["C", 0.3327, 0.0012, 0.0139], ["C", 0.1655, 0.1701, 0.0139], ["C", 0.3325, 0.5044, 0.0143], ["C", 0.5, 0.8374, 0.015], ["C", 0.5005, 0.3368, 0.0144], ["C", 0.6649, 0.6684, 0.0138], ["C", 0.8304, 0.0018, 0.0146], ["C", 0.6657, 0.1718, 0.0131], ["C", 0.8333, 0.504, 0.0145], ["C", 0.9994, 0.838, 0.0152], ["C", 0.9993, 0.3358, 0.0148], ["Si", 0.1665, 0.6679, 0.0568], ["Si", 0.3331, 0.9989, 0.058], ["Si", 0.1658, 0.1673, 0.0582], ["Si", 0.3334, 0.5016, 0.0572], ["Si", 0.5004, 0.8339, 0.0574], ["Si", 0.5011, 0.3346, 0.0581], ["Si", 0.6662, 0.6674, 0.057], ["Si", 0.8321, 0.9996, 0.0574], ["Si", 0.6668, 0.1676, 0.0569], ["Si", 0.8334, 0.5005, 0.0574], ["Si", 0.9995, 0.8335, 0.0576], ["Si", 0.9999, 0.334, 0.0576], ["C", 0.1667, 0.5, 0.0716], ["C", 0.3333, 0.8333, 0.0716], ["C", 0.1667, 1.0, 0.0716], ["C", 0.3333, 0.3333, 0.0716], ["C", 0.5, 0.6667, 0.0716], ["C", 0.5, 0.1667, 0.0716], ["C", 0.6667, 0.5, 0.0716], ["C", 0.8333, 0.8333, 0.0716], ["C", 0.6667, 1.0, 0.0716], ["C", 0.8333, 0.3333, 0.0716], ["C", 0.0, 0.6667, 0.0716], ["C", 0.0, 0.1667, 0.0716], ["Si", 0.1667, 0.5, 0.1148], ["Si", 0.3333, 0.8333, 0.1148], ["Si", 0.1667, 1.0, 0.1148], ["Si", 0.3333, 0.3333, 0.1148], ["Si", 0.5, 0.6667, 0.1148], ["Si", 0.5, 0.1667, 0.1148], ["Si", 0.6667, 0.5, 0.1148], ["Si", 0.8333, 0.8333, 0.1148], ["Si", 0.6667, 1.0, 0.1148], ["Si", 0.8333, 0.3333, 0.1148], ["Si", 0.0, 0.6667, 0.1148], ["Si", 0.0, 0.1667, 0.1148], ["C", 0.1667, 0.6667, 0.1292], ["C", 0.3333, 0.0, 0.1292], ["C", 0.1667, 0.1667, 0.1292], ["C", 0.3333, 0.5, 0.1292], ["C", 0.5, 0.8333, 0.1292], ["C", 0.5, 0.3333, 0.1292], ["C", 0.6667, 0.6667, 0.1292], ["C", 0.8333, 0.0, 0.1292], ["C", 0.6667, 0.1667, 0.1292], ["C", 0.8333, 0.5, 0.1292], ["C", 0.0, 0.8333, 0.1292], ["C", 0.0, 0.3333, 0.1292], ["Si", 0.1667, 0.6667, 0.1722], ["Si", 0.3333, 0.0, 0.1722], ["Si", 0.1667, 0.1667, 0.1722], ["Si", 0.3333, 0.5, 0.1722], ["Si", 0.5, 0.8333, 0.1722], ["Si", 0.5, 0.3333, 0.1722], ["Si", 0.6667, 0.6667, 0.1722], ["Si", 0.8333, 0.0, 0.1722], ["Si", 0.6667, 0.1667, 0.1722], ["Si", 0.8333, 0.5, 0.1722], ["Si", 0.0, 0.8333, 0.1722], ["Si", 0.0, 0.3333, 0.1722], ["C", 1.0, 0.5, 0.1864], ["C", 0.1667, 0.8333, 0.1864], ["C", 0.0, 0.0, 0.1864], ["C", 0.1667, 0.3333, 0.1864], ["C", 0.3333, 0.6667, 0.1864], ["C", 0.3333, 0.1667, 0.1864], ["C", 0.5, 0.5, 0.1864], ["C", 0.6667, 0.8333, 0.1864], ["C", 0.5, 1.0, 0.1864], ["C", 0.6667, 0.3333, 0.1864], ["C", 0.8333, 0.6667, 0.1864], ["C", 0.8333, 0.1667, 0.1864], ["Si", 1.0, 0.5, 0.2296], ["Si", 0.1667, 0.8333, 0.2296], ["Si", 0.0, 0.0, 0.2296], ["Si", 0.1667, 0.3333, 0.2296], ["Si", 0.3333, 0.6667, 0.2296], ["Si", 0.3333, 0.1667, 0.2296], ["Si", 0.5, 0.5, 0.2296], ["Si", 0.6667, 0.8333, 0.2296], ["Si", 0.5, 1.0, 0.2296], ["Si", 0.6667, 0.3333, 0.2296], ["Si", 0.8333, 0.6667, 0.2296], ["Si", 0.8333, 0.1667, 0.2296], ["C", 0.1667, 0.6667, 0.244], ["C", 0.3333, 0.0, 0.244], ["C", 0.1667, 0.1667, 0.244], ["C", 0.3333, 0.5, 0.244], ["C", 0.5, 0.8333, 0.244], ["C", 0.5, 0.3333, 0.244], ["C", 0.6667, 0.6667, 0.244], ["C", 0.8333, 0.0, 0.244], ["C", 0.6667, 0.1667, 0.244], ["C", 0.8333, 0.5, 0.244], ["C", 0.0, 0.8333, 0.244], ["C", 0.0, 0.3333, 0.244], ["H", 0.1667, 0.6667, 0.2684], ["H", 0.3333, 0.0, 0.2684], ["H", 0.1667, 0.1667, 0.2684], ["H", 0.3333, 0.5, 0.2684], ["H", 0.5, 0.8333, 0.2684], ["H", 0.5, 0.3333, 0.2684], ["H", 0.6667, 0.6667, 0.2684], ["H", 0.8333, 0.0, 0.2684], ["H", 0.6667, 0.1667, 0.2684], ["H", 0.8333, 0.5, 0.2684], ["H", 0.0, 0.8333, 0.2684], ["H", 0.0, 0.3333, 0.2684], ["Hf", 0.0655, 0.997, 0.8311], ["Hf", 0.8429, 0.3355, 0.6913], ["O", 0.257, 0.1381, 0.8514], ["O", 0.7046, 0.9518, 0.8262], ["O", 0.4997, 0.5075, 0.661], ["Hf", 0.3573, 0.2802, 0.7579], ["O", 0.8922, 0.5685, 0.7797], ["O", 0.202, 0.3828, 0.8466], ["O", 0.4901, 0.8111, 0.7142], ["O", 0.9996, 0.0919, 0.801], ["Hf", 0.3819, 0.616, 0.8704], ["Hf", 0.1132, 0.7243, 0.8205], ["O", 0.374, 0.4407, 0.8941], ["O", 0.9951, 0.0944, 0.8653], ["O", 0.996, 0.3567, 0.8104], ["Hf", 0.5939, 0.9968, 0.7383], ["O", 0.0746, 0.3402, 0.8978], ["Hf", 0.3271, 0.8275, 0.6913], ["O", 0.0072, 0.0112, 0.6641], ["O", 0.8478, 0.5118, 0.7173], ["O", 0.5323, 0.1305, 0.8521], ["O", 0.3516, 0.6791, 0.6633], ["O", 0.8507, 0.6835, 0.9635], ["Hf", 0.9752, 0.7001, 0.6916], ["O", 0.1835, 0.0787, 0.9104], ["Hf", 0.9939, 0.3278, 0.9393], ["O", 0.9888, 0.7013, 0.9106], ["O", 0.7546, 0.7525, 0.779], ["O", 0.4, 0.001, 0.7186], ["O", 0.0745, 0.8322, 0.8585], ["O", 0.6733, 0.3679, 0.9618], ["Hf", 0.0073, 0.4009, 0.857], ["O", 0.1557, 0.862, 0.9619], ["Hf", 0.6664, 0.187, 0.8887], ["O", 0.3684, 0.1514, 0.7891], ["Dy", 0.0339, 0.5308, 0.7489], ["O", 0.7892, 0.046, 0.7591], ["O", 0.2856, 0.4113, 0.7719], ["O", 0.0711, 0.8705, 0.7972], ["O", 0.8522, 0.841, 0.8423], ["O", 0.1621, 0.8258, 0.6631], ["Hf", 0.7384, 0.5964, 0.7484], ["O", 0.8386, 0.1721, 0.963], ["O", 0.6703, 0.1901, 0.7162], ["O", 0.6121, 0.6298, 0.7221], ["O", 0.1912, 0.6072, 0.8498], ["Dy", 0.3152, 0.9964, 0.8769], ["O", 0.6533, 0.8345, 0.9624], ["Hf", 0.1927, 0.2428, 0.8809], ["O", 0.925, 0.7851, 0.7265], ["O", 0.9208, 0.5397, 0.8476], ["O", 0.4907, 0.1736, 0.9083], ["O", 0.8583, 0.8529, 0.9012], ["Hf", 0.4674, 0.0575, 0.8069], ["Dy", 0.7285, 0.4283, 0.8103], ["Hf", 0.8532, 0.6862, 0.8719], ["O", 0.1567, 0.3376, 0.9632], ["O", 0.9895, 0.3411, 0.72], ["O", 0.6642, 0.3204, 0.6632], ["O", 0.1484, 0.7008, 0.7159], ["Hf", 0.5358, 0.6739, 0.6866], ["Dy", 0.4997, 0.3774, 0.9241], ["O", 0.4942, 0.9943, 0.9625], ["O", 0.3368, 0.1651, 0.6623], ["O", 0.1797, 0.3489, 0.6622], ["O", 0.4802, 0.9979, 0.6624], ["Hf", 0.7779, 0.9565, 0.8718], ["O", 0.9822, 0.5126, 0.6634], ["Dy", 0.9709, 0.9546, 0.7601], ["Dy", 0.0648, 0.1919, 0.6942], ["O", 0.707, 0.5212, 0.903], ["O", 0.4894, 0.9376, 0.776], ["Hf", 0.4871, 0.1832, 0.6916], ["O", 0.3479, 0.6867, 0.9628], ["O", 0.3794, 0.759, 0.8996], ["O", 0.1846, 0.635, 0.7877], ["O", 0.599, 0.7491, 0.8692], ["Hf", 0.0269, 0.8984, 0.9315], ["Hf", 0.2345, 0.4909, 0.8054], ["O", 0.4642, 0.308, 0.7203], ["O", 0.434, 0.6267, 0.8229], ["Hf", 0.8474, 0.5315, 0.9346], ["O", 0.6635, 0.0092, 0.9037], ["O", 0.8294, 0.6715, 0.6611], ["O", 0.4851, 0.484, 0.9632], ["O", 0.5864, 0.441, 0.7753], ["O", 0.6726, 0.8348, 0.6617], ["O", 0.3102, 0.8905, 0.831], ["O", 0.6853, 0.2082, 0.7981], ["Hf", 0.5032, 0.8458, 0.9372], ["Hf", 0.6548, 0.728, 0.8189], ["O", 0.6857, 0.5737, 0.8392], ["O", 0.1552, 0.1449, 0.7376], ["O", 0.8556, 0.1866, 0.6641], ["O", 0.9935, 0.4944, 0.9628], ["O", 0.8454, 0.3586, 0.9104], ["Hf", 0.8294, 0.1352, 0.8019], ["O", 0.8193, 0.2026, 0.8568], ["O", 0.99, 0.0031, 0.964]]}, "structure_after_r2scan": {"lattice_angstrom": [[9.228, 5.328, 0.0], [-9.228, 5.328, 0.0], [0.0, 0.0, 43.863]], "sites_fractional": [["Si", 0.9976, 0.4999, 0.6252], ["Si", 0.1657, 0.8322, 0.6246], ["Si", 0.0019, 0.0006, 0.6265], ["Si", 0.1701, 0.3353, 0.6253], ["Si", 0.3366, 0.665, 0.6247], ["Si", 0.3317, 0.165, 0.625], ["Si", 0.5, 0.4983, 0.6237], ["Si", 0.6705, 0.8339, 0.6241], ["Si", 0.4974, 0.9974, 0.6246], ["Si", 0.6658, 0.3303, 0.6249], ["Si", 0.8309, 0.6658, 0.6239], ["Si", 0.8377, 0.1663, 0.6253], ["C", 0.1676, 0.6654, 0.6115], ["C", 0.3315, 0.9981, 0.6104], ["C", 0.1671, 0.1669, 0.6108], ["C", 0.3343, 0.5, 0.6099], ["C", 0.5015, 0.8333, 0.6106], ["C", 0.5003, 0.3311, 0.6107], ["C", 0.6666, 0.6662, 0.6096], ["C", 0.836, 0.0006, 0.6109], ["C", 0.6676, 0.1641, 0.6113], ["C", 0.8313, 0.4981, 0.6105], ["C", 0.0003, 0.8332, 0.611], ["C", 0.0015, 0.3351, 0.6111], ["Si", 0.1668, 0.666, 0.5678], ["Si", 0.3325, 0.9995, 0.5675], ["Si", 0.1666, 0.1665, 0.5679], ["Si", 0.3332, 0.5, 0.5673], ["Si", 0.5002, 0.8333, 0.5675], ["Si", 0.5, 0.3329, 0.5675], ["Si", 0.6666, 0.6666, 0.5671], ["Si", 0.8341, 0.0003, 0.5677], ["Si", 0.6669, 0.1659, 0.5678], ["Si", 0.8326, 0.4992, 0.5675], ["Si", 0.0003, 0.8339, 0.5677], ["Si", 0.0003, 0.3337, 0.5678], ["C", 0.1667, 0.5, 0.5531], ["C", 0.3333, 0.8333, 0.5531], ["C", 0.1667, 1.0, 0.5531], ["C", 0.3333, 0.3333, 0.5531], ["C", 0.5, 0.6667, 0.5531], ["C", 0.5, 0.1667, 0.5531], ["C", 0.6667, 0.5, 0.5531], ["C", 0.8333, 0.8333, 0.5531], ["C", 0.6667, 1.0, 0.5531], ["C", 0.8333, 0.3333, 0.5531], ["C", 0.0, 0.6667, 0.5531], ["C", 0.0, 0.1667, 0.5531], ["Si", 0.1667, 0.5, 0.51], ["Si", 0.3333, 0.8333, 0.51], ["Si", 0.1667, 1.0, 0.51], ["Si", 0.3333, 0.3333, 0.51], ["Si", 0.5, 0.6667, 0.51], ["Si", 0.5, 0.1667, 0.51], ["Si", 0.6667, 0.5, 0.51], ["Si", 0.8333, 0.8333, 0.51], ["Si", 0.6667, 1.0, 0.51], ["Si", 0.8333, 0.3333, 0.51], ["Si", 0.0, 0.6667, 0.51], ["Si", 0.0, 0.1667, 0.51], ["C", 0.1667, 0.6667, 0.4956], ["C", 0.3333, 0.0, 0.4956], ["C", 0.1667, 0.1667, 0.4956], ["C", 0.3333, 0.5, 0.4956], ["C", 0.5, 0.8333, 0.4956], ["C", 0.5, 0.3333, 0.4956], ["C", 0.6667, 0.6667, 0.4956], ["C", 0.8333, 0.0, 0.4956], ["C", 0.6667, 0.1667, 0.4956], ["C", 0.8333, 0.5, 0.4956], ["C", 0.0, 0.8333, 0.4956], ["C", 0.0, 0.3333, 0.4956], ["Si", 0.1667, 0.6667, 0.4525], ["Si", 0.3333, 0.0, 0.4525], ["Si", 0.1667, 0.1667, 0.4525], ["Si", 0.3333, 0.5, 0.4525], ["Si", 0.5, 0.8333, 0.4525], ["Si", 0.5, 0.3333, 0.4525], ["Si", 0.6667, 0.6667, 0.4525], ["Si", 0.8333, 0.0, 0.4525], ["Si", 0.6667, 0.1667, 0.4525], ["Si", 0.8333, 0.5, 0.4525], ["Si", 0.0, 0.8333, 0.4525], ["Si", 0.0, 0.3333, 0.4525], ["C", 1.0, 0.5, 0.4383], ["C", 0.1667, 0.8333, 0.4383], ["C", 0.0, 0.0, 0.4383], ["C", 0.1667, 0.3333, 0.4383], ["C", 0.3333, 0.6667, 0.4383], ["C", 0.3333, 0.1667, 0.4383], ["C", 0.5, 0.5, 0.4383], ["C", 0.6667, 0.8333, 0.4383], ["C", 0.5, 1.0, 0.4383], ["C", 0.6667, 0.3333, 0.4383], ["C", 0.8333, 0.6667, 0.4383], ["C", 0.8333, 0.1667, 0.4383], ["Si", 1.0, 0.5, 0.3952], ["Si", 0.1667, 0.8333, 0.3952], ["Si", 0.0, 0.0, 0.3952], ["Si", 0.1667, 0.3333, 0.3952], ["Si", 0.3333, 0.6667, 0.3952], ["Si", 0.3333, 0.1667, 0.3952], ["Si", 0.5, 0.5, 0.3952], ["Si", 0.6667, 0.8333, 0.3952], ["Si", 0.5, 1.0, 0.3952], ["Si", 0.6667, 0.3333, 0.3952], ["Si", 0.8333, 0.6667, 0.3952], ["Si", 0.8333, 0.1667, 0.3952], ["C", 0.1667, 0.6667, 0.3808], ["C", 0.3333, 0.0, 0.3808], ["C", 0.1667, 0.1667, 0.3808], ["C", 0.3333, 0.5, 0.3808], ["C", 0.5, 0.8333, 0.3808], ["C", 0.5, 0.3333, 0.3808], ["C", 0.6667, 0.6667, 0.3808], ["C", 0.8333, 0.0, 0.3808], ["C", 0.6667, 0.1667, 0.3808], ["C", 0.8333, 0.5, 0.3808], ["C", 0.0, 0.8333, 0.3808], ["C", 0.0, 0.3333, 0.3808], ["H", 0.1667, 0.6667, 0.3564], ["H", 0.3333, 0.0, 0.3564], ["H", 0.1667, 0.1667, 0.3564], ["H", 0.3333, 0.5, 0.3564], ["H", 0.5, 0.8333, 0.3564], ["H", 0.5, 0.3333, 0.3564], ["H", 0.6667, 0.6667, 0.3564], ["H", 0.8333, 0.0, 0.3564], ["H", 0.6667, 0.1667, 0.3564], ["H", 0.8333, 0.5, 0.3564], ["H", 0.0, 0.8333, 0.3564], ["H", 0.0, 0.3333, 0.3564], ["Si", 0.0005, 0.4995, 0.0009], ["Si", 0.1621, 0.8347, 0.9981], ["Si", 0.995, 0.9974, 0.0001], ["Si", 0.1683, 0.3361, 0.0002], ["Si", 0.3342, 0.6684, 0.9993], ["Si", 0.3326, 0.1659, 0.0081], ["Si", 0.4967, 0.4993, 0.9986], ["Si", 0.6638, 0.8312, 0.999], ["Si", 0.5003, 0.9986, 0.9992], ["Si", 0.6676, 0.3361, 0.9987], ["Si", 0.8345, 0.6694, 0.0001], ["Si", 0.8314, 0.1637, 0.9999], ["C", 0.1661, 0.6687, 0.0131], ["C", 0.3326, 0.9983, 0.0137], ["C", 0.165, 0.1665, 0.0141], ["C", 0.333, 0.5012, 0.0142], ["C", 0.4997, 0.834, 0.0147], ["C", 0.5004, 0.3336, 0.0143], ["C", 0.6654, 0.6652, 0.0134], ["C", 0.8305, 0.9984, 0.0143], ["C", 0.6656, 0.1679, 0.013], ["C", 0.8336, 0.5008, 0.014], ["C", 0.9992, 0.8345, 0.0149], ["C", 0.9993, 0.3322, 0.0146], ["Si", 0.1663, 0.667, 0.0567], ["Si", 0.3331, 0.9988, 0.0579], ["Si", 0.1658, 0.1665, 0.0581], ["Si", 0.3334, 0.5009, 0.0571], ["Si", 0.5004, 0.8334, 0.0572], ["Si", 0.5008, 0.3338, 0.058], ["Si", 0.6662, 0.6668, 0.0567], ["Si", 0.832, 0.9988, 0.0571], ["Si", 0.6668, 0.1668, 0.0567], ["Si", 0.8336, 0.5, 0.0572], ["Si", 0.9993, 0.8329, 0.0573], ["Si", 0.9999, 0.3334, 0.0574], ["C", 0.1667, 0.5, 0.0716], ["C", 0.3333, 0.8333, 0.0716], ["C", 0.1667, 1.0, 0.0716], ["C", 0.3333, 0.3333, 0.0716], ["C", 0.5, 0.6667, 0.0716], ["C", 0.5, 0.1667, 0.0716], ["C", 0.6667, 0.5, 0.0716], ["C", 0.8333, 0.8333, 0.0716], ["C", 0.6667, 1.0, 0.0716], ["C", 0.8333, 0.3333, 0.0716], ["C", 0.0, 0.6667, 0.0716], ["C", 0.0, 0.1667, 0.0716], ["Si", 0.1667, 0.5, 0.1148], ["Si", 0.3333, 0.8333, 0.1148], ["Si", 0.1667, 1.0, 0.1148], ["Si", 0.3333, 0.3333, 0.1148], ["Si", 0.5, 0.6667, 0.1148], ["Si", 0.5, 0.1667, 0.1148], ["Si", 0.6667, 0.5, 0.1148], ["Si", 0.8333, 0.8333, 0.1148], ["Si", 0.6667, 1.0, 0.1148], ["Si", 0.8333, 0.3333, 0.1148], ["Si", 0.0, 0.6667, 0.1148], ["Si", 0.0, 0.1667, 0.1148], ["C", 0.1667, 0.6667, 0.1292], ["C", 0.3333, 0.0, 0.1292], ["C", 0.1667, 0.1667, 0.1292], ["C", 0.3333, 0.5, 0.1292], ["C", 0.5, 0.8333, 0.1292], ["C", 0.5, 0.3333, 0.1292], ["C", 0.6667, 0.6667, 0.1292], ["C", 0.8333, 0.0, 0.1292], ["C", 0.6667, 0.1667, 0.1292], ["C", 0.8333, 0.5, 0.1292], ["C", 0.0, 0.8333, 0.1292], ["C", 0.0, 0.3333, 0.1292], ["Si", 0.1667, 0.6667, 0.1722], ["Si", 0.3333, 0.0, 0.1722], ["Si", 0.1667, 0.1667, 0.1722], ["Si", 0.3333, 0.5, 0.1722], ["Si", 0.5, 0.8333, 0.1722], ["Si", 0.5, 0.3333, 0.1722], ["Si", 0.6667, 0.6667, 0.1722], ["Si", 0.8333, 0.0, 0.1722], ["Si", 0.6667, 0.1667, 0.1722], ["Si", 0.8333, 0.5, 0.1722], ["Si", 0.0, 0.8333, 0.1722], ["Si", 0.0, 0.3333, 0.1722], ["C", 1.0, 0.5, 0.1864], ["C", 0.1667, 0.8333, 0.1864], ["C", 0.0, 0.0, 0.1864], ["C", 0.1667, 0.3333, 0.1864], ["C", 0.3333, 0.6667, 0.1864], ["C", 0.3333, 0.1667, 0.1864], ["C", 0.5, 0.5, 0.1864], ["C", 0.6667, 0.8333, 0.1864], ["C", 0.5, 1.0, 0.1864], ["C", 0.6667, 0.3333, 0.1864], ["C", 0.8333, 0.6667, 0.1864], ["C", 0.8333, 0.1667, 0.1864], ["Si", 1.0, 0.5, 0.2296], ["Si", 0.1667, 0.8333, 0.2296], ["Si", 0.0, 0.0, 0.2296], ["Si", 0.1667, 0.3333, 0.2296], ["Si", 0.3333, 0.6667, 0.2296], ["Si", 0.3333, 0.1667, 0.2296], ["Si", 0.5, 0.5, 0.2296], ["Si", 0.6667, 0.8333, 0.2296], ["Si", 0.5, 1.0, 0.2296], ["Si", 0.6667, 0.3333, 0.2296], ["Si", 0.8333, 0.6667, 0.2296], ["Si", 0.8333, 0.1667, 0.2296], ["C", 0.1667, 0.6667, 0.244], ["C", 0.3333, 0.0, 0.244], ["C", 0.1667, 0.1667, 0.244], ["C", 0.3333, 0.5, 0.244], ["C", 0.5, 0.8333, 0.244], ["C", 0.5, 0.3333, 0.244], ["C", 0.6667, 0.6667, 0.244], ["C", 0.8333, 0.0, 0.244], ["C", 0.6667, 0.1667, 0.244], ["C", 0.8333, 0.5, 0.244], ["C", 0.0, 0.8333, 0.244], ["C", 0.0, 0.3333, 0.244], ["H", 0.1667, 0.6667, 0.2684], ["H", 0.3333, 0.0, 0.2684], ["H", 0.1667, 0.1667, 0.2684], ["H", 0.3333, 0.5, 0.2684], ["H", 0.5, 0.8333, 0.2684], ["H", 0.5, 0.3333, 0.2684], ["H", 0.6667, 0.6667, 0.2684], ["H", 0.8333, 0.0, 0.2684], ["H", 0.6667, 0.1667, 0.2684], ["H", 0.8333, 0.5, 0.2684], ["H", 0.0, 0.8333, 0.2684], ["H", 0.0, 0.3333, 0.2684], ["Hf", 0.0632, 0.9737, 0.8316], ["Hf", 0.8422, 0.323, 0.6907], ["O", 0.2575, 0.1151, 0.8513], ["O", 0.7029, 0.9305, 0.8257], ["O", 0.4997, 0.5042, 0.6605], ["Hf", 0.3589, 0.2622, 0.7583], ["O", 0.8906, 0.5475, 0.7791], ["O", 0.1952, 0.355, 0.8464], ["O", 0.4941, 0.8059, 0.714], ["O", 0.9977, 0.0692, 0.8013], ["Hf", 0.3821, 0.5986, 0.8709], ["Hf", 0.1121, 0.7016, 0.821], ["O", 0.3738, 0.4215, 0.8937], ["O", 0.9947, 0.072, 0.8654], ["O", 0.9916, 0.3335, 0.8109], ["Hf", 0.5927, 0.9867, 0.7389], ["O", 0.0723, 0.3156, 0.8983], ["Hf", 0.3283, 0.8199, 0.6913], ["O", 0.0065, 0.0069, 0.6634], ["O", 0.8484, 0.4972, 0.717], ["O", 0.5327, 0.1059, 0.8529], ["O", 0.3537, 0.6744, 0.6629], ["O", 0.8518, 0.6762, 0.9628], ["Hf", 0.9756, 0.685, 0.6909], ["O", 0.1816, 0.0559, 0.9101], ["Hf", 0.996, 0.3183, 0.9395], ["O", 0.9888, 0.6855, 0.9106], ["O", 0.7548, 0.7351, 0.7792], ["O", 0.3988, 0.9926, 0.7186], ["O", 0.0722, 0.8101, 0.8583], ["O", 0.671, 0.3576, 0.9615], ["Hf", 0.0036, 0.3776, 0.8575], ["O", 0.1566, 0.851, 0.9617], ["Hf", 0.6666, 0.1703, 0.8894], ["O", 0.371, 0.1305, 0.7888], ["Dy", 0.0359, 0.516, 0.7483], ["O", 0.7883, 0.0306, 0.7587], ["O", 0.2843, 0.3925, 0.7719], ["O", 0.0718, 0.8495, 0.7973], ["O", 0.8495, 0.8207, 0.8424], ["O", 0.1628, 0.819, 0.6631], ["Hf", 0.7375, 0.5803, 0.748], ["O", 0.8378, 0.1657, 0.9626], ["O", 0.6702, 0.177, 0.7152], ["O", 0.6157, 0.6179, 0.7212], ["O", 0.1899, 0.5831, 0.8499], ["Dy", 0.3155, 0.9735, 0.8775], ["O", 0.6521, 0.8269, 0.962], ["Hf", 0.1925, 0.2209, 0.8807], ["O", 0.9256, 0.7676, 0.7267], ["O", 0.9198, 0.5185, 0.8472], ["O", 0.4908, 0.1588, 0.9081], ["O", 0.8568, 0.8345, 0.9009], ["Hf", 0.4661, 0.0351, 0.8077], ["Dy", 0.7283, 0.4075, 0.8098], ["Hf", 0.8517, 0.6674, 0.8719], ["O", 0.1589, 0.3306, 0.9632], ["O", 0.9901, 0.328, 0.7191], ["O", 0.6645, 0.3142, 0.6629], ["O", 0.1503, 0.6856, 0.7153], ["Hf", 0.5379, 0.6682, 0.6865], ["Dy", 0.4985, 0.3617, 0.9248], ["O", 0.4935, 0.9883, 0.9621], ["O", 0.3385, 0.1616, 0.6622], ["O", 0.178, 0.3428, 0.6621], ["O", 0.4778, 0.9915, 0.6621], ["Hf", 0.7756, 0.9392, 0.8716], ["O", 0.98, 0.5038, 0.6631], ["Dy", 0.9765, 0.9364, 0.7603], ["Dy", 0.0693, 0.1831, 0.6942], ["O", 0.7041, 0.503, 0.903], ["O", 0.4838, 0.917, 0.776], ["Hf", 0.4874, 0.1742, 0.6912], ["O", 0.3438, 0.6784, 0.9625], ["O", 0.38, 0.7475, 0.899], ["O", 0.1815, 0.6113, 0.7883], ["O", 0.598, 0.7305, 0.8691], ["Hf", 0.0219, 0.8812, 0.932], ["Hf", 0.2322, 0.468, 0.806], ["O", 0.4655, 0.2982, 0.7205], ["O", 0.4318, 0.601, 0.8236], ["Hf", 0.8465, 0.5186, 0.9348], ["O", 0.6616, 0.9917, 0.9041], ["O", 0.8322, 0.6664, 0.661], ["O", 0.4865, 0.4784, 0.9626], ["O", 0.5859, 0.4241, 0.7753], ["O", 0.6728, 0.8278, 0.6614], ["O", 0.3089, 0.8673, 0.8316], ["O", 0.683, 0.1856, 0.7976], ["Hf", 0.5002, 0.8364, 0.9375], ["Hf", 0.653, 0.7063, 0.8189], ["O", 0.688, 0.5547, 0.8388], ["O", 0.1584, 0.1276, 0.7377], ["O", 0.855, 0.1788, 0.663], ["O", 0.9944, 0.4862, 0.9625], ["O", 0.85, 0.3488, 0.9096], ["Hf", 0.8289, 0.1138, 0.8016], ["O", 0.8171, 0.1775, 0.8575], ["O", 0.9922, 0.9973, 0.9633]]}, "definitions": "The barrier for holes is the channel's valence edge less the insulator's, and that for electrons is the insulator's conduction edge less the channel's. By our own rule, the glass's valence edge passes over one filled level for every 20 anions, which in oxides usually puts it 0.2 to 0.7 eV under the highest, and with nitrogen can put it further. Its conduction edge passes over up to as many empty levels that are spread over fewer than ten atoms.", "run_times": ["r²SCAN and HSE06 on the channel's crystal in our DFT code (8 atoms): 8 s on 16 vCPUs (Intel Xeon).", "melt, quench and vibrations of the glass with PET-MAD, 6 runs (87 atoms): 1,244 to 1,996 s each on 4 vCPUs (AMD EPYC).", "r²SCAN relaxation of the glass in our DFT code, 6 runs (87 atoms): 182 to 443 s each on 16 vCPUs (Intel Xeon).", "levels of the glass in our DFT code, once with HSE06 and twice with dielectric-dependent PBE0, 6 runs (87 atoms): 542 to 656 s each on 16 vCPUs (Intel Xeon).", "melt and quench of the insulator on the channel with PET-MAD, 10 runs (267 atoms): 1,197 to 1,462 s each on 16 vCPUs (AMD EPYC).", "r²SCAN relaxation of the stack in our DFT code, 10 runs (363 atoms): 322 to 644 s each on 16 vCPUs (Intel Xeon)."]}